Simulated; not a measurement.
{"formula": "Ac3NpO7", "space_group": "Cmcm", "property": "magnetic ordering temperature, exchange couplings and magnons", "method": {"name": "r²SCAN+U (U = 1 eV on Np) fit to collinear orders' energies, with a classical Monte Carlo", "program": "The DFT code and UppASD 6.0.2", "known_error": "Our tests had too few crystals with such spins to give its error."}, "notes": ["These values belong to the calculated collinear order, which may well not be the real one, and another order would have others.", "The couplings are from the energies of collinear orders, with the relaxed crystal held. 14 runs were made, in cells of up to 44 atoms. The k-meshes have 16 to 36 points.", "The Curie–Weiss temperature is much rougher than an ordering temperature, and can have the wrong sign where couplings compete.", "With the same couplings, quantum spins S would have mean-field and Curie–Weiss temperatures (S + 1)/S times as large as these classical ones.", "With a U the couplings and magnons may still be too strong. Classical spins order too low, which can hide that in the temperature.", "The remaining notes are on the crystal's structure and ground state.", "The ground state's moments on neptunium are the spins alone, without the orbital moments that spin–orbit coupling brings. The real moments on neptunium, and their order, may be quite different, or they may vanish.", "With spin–orbit coupling a gap in r²SCAN+U is usually too narrow, so it needn't be nearer the real one than the gap without.", "r²SCAN+U can choose the wrong magnetic order, or give one to a crystal that really has none."], "caution": "Some of these results are doubtful; see the notes after them.", "values": {"curie_temperature_K": null}, "structure": {"cell": {"a": 8.075, "b": 11.538, "c": 8.289}, "sites": [["Ac", "4a", 0, 0, 0], ["Ac", "8g", 0.2344, 0.2651, 0.25], ["Np", "4b", 0, 0.5, 0], ["O", "4c", 0, 0.1325, 0.25], ["O", "4c", 0, 0.4254, 0.25], ["O", "4c", 0, 0.8712, 0.25], ["O", "16h", 0.1965, 0.3796, 0.5268]], "relaxed_in": "r²SCAN+U (U = 1 eV on Np)", "starting_structure": "a calculated one from the Alexandria database"}, "ground_state": {"method": "r²SCAN+U", "program": "dft", "energy_above_hull_meV_per_atom": 0, "magnetic_order": "ferromagnetic", "kind_of_order_is_decided_in_this_method": false}, "notes_on_the_results": {"notes": ["Because of the f moments of Np, none of the figures below is given as a value.", "They are fitted to E = −Σ J e·e over pairs of unit vectors, so a positive J favours parallel spins. There are 5 couplings, out to 8.3 Å, which take in those of longer bonds. Of the couplings, 1 is too small to tell from none, and taken as none. The fit misses the energies by 0.00 meV per spin, where those energies span 3.6 meV per spin. The spins are Np 2.0 μB, by the orders' net moments. Spin–orbit coupling is left out, and the functional describes the f moments of Np badly, so what follows may be far from the truth. One of the orders lies 0.14 meV per spin below the calculated order.", "The chief couplings in meV, each with the first atom's number of such neighbours: Np–Np +1.73 (2 at 4.14 Å), −0.03 (4 at 7.04 Å), 0.00 (8 at 8.17 Å), +0.07 (2 at 8.29 Å).", "All of one atom's couplings add up to: Np +3.45 meV.", "Cooled in UppASD, the model ends in another collinear order, 0.14 meV per spin below this order. That gain is 7.5% of the cooled state's energy. In that state the Np–Np pairs at 7.04 Å that are parallel in this order have a mean cosine of −1.00, and the Np–Np pairs at 8.17 Å that are parallel in this order have a mean cosine of −1.00.", "In a classical Monte Carlo (UppASD) the cooled state orders at 4.0 K, against 14 K in mean field. That state isn't the collinear order that was calculated. The Curie–Weiss temperature is +13 K for these classical spins.", "The remaining notes are on the crystal's structure and ground state.", "The magnetic order is undecided, since the lowest states are too close to rank with confidence.", "The gap depends on the order: in r²SCAN+U and on the same k-points, another state, with opposed spins and no net moment, has a gap that is 0.14 eV wider."]}, "run_times": {"this_property": ["r²SCAN+U single point, 13 runs (spin-polarised): from 59 s (22 atoms, 36 k-points) to 2.9 min (44 atoms, 18 k-points) on 16 vCPUs (Intel Xeon), summing to 24 min.", "r²SCAN+U single point (22 atoms, 36 k-points, spin-polarised): 2.5 min on 4 vCPUs (Intel Xeon).", "UppASD, classical Heisenberg Monte Carlo temperature scan with the model's ground state (2 spins and 16 couplings per cell, supercells of some thousands of spins): 32 s on 16 vCPUs (AMD EPYC).", "Together these used 6.7 vCPU-hours."]}}